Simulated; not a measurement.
{"formula": "Ag", "space_group": "Fm-3m", "property": "the elastic constants, and the bulk, shear and Young's moduli", "method": {"name": "small strains, starting from the crystal as relaxed in revPBE+D3", "program": "our DFT code", "run_in": "revPBE+D3", "as_run": ["Our DFT code strained the relaxed crystal, in revPBE+D3."], "in_general": "The cell is strained slightly along each independent direction, its atoms are relaxed, and the elastic constants are read from the stresses, in the ground state's own method and magnetic order. The moduli are Hill's means for a dense polycrystal at 0 K. They say how a perfect crystal gives at first, and nothing of when it yields or breaks. Our DFT code, VASP or ABINIT gives the forces and stresses, and our own scripts fit the constants to them. Outside our DFT code they also relax the atoms, and they correct VASP's stress for its cutoff."}, "notes": ["Our DFT code strained the relaxed crystal, in revPBE+D3."], "values": {"bulk_modulus_in_GPa": 118, "shear_modulus_in_GPa": 39, "Young's_modulus_in_GPa": 107}, "structure": {"cell": {"a": 4.044}, "sites": [["Ag", "4a", 0, 0, 0]], "relaxed_in": "revPBE+D3", "starting_structure": "a measured one from the Crystallography Open Database"}, "notes_on_the_results": {"notes": ["Elastic constants in GPa (atoms relaxed under strains of about 2%): C₁₁ = 145, C₁₂ = 104, C₄₄ = 60.6.", "A polycrystal, by Hill's mean: bulk modulus 118 GPa, shear modulus 39.5 GPa, Young's modulus 107 GPa, Poisson's ratio 0.35."]}, "run_times": {"this_calculation": ["Our DFT code, revPBE+D3 relaxation in a fixed cell for the elastic constants, 2 runs (1 atom, 28×28×28 k-mesh, 1 step): 18 to 19 s each on 4 vCPUs (AMD EPYC)."]}}